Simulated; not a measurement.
{"formula": "Pb0.867Cd0.133S", "space_group": "Fm-3m", "property": "random alloy", "of": {"alloy": "Pb1-xCdxS", "x": 0.133}, "method": {"name": "r²SCAN+rVV10 on a special quasirandom cell of 90 atoms, at 0 K and without the entropy of mixing; the gap is HSE06's without spin–orbit coupling, self-consistent on one k-point, plus what a dense mesh adds in the end members, and with degenerate band edges averaged", "program": "The DFT code, and icet 4.0 for the arrangement", "known_error": "In our tests on 56 compounds of Tl, Pb or Bi, HSE06 without spin–orbit coupling missed the measured gap by 0.5 eV on average, and was usually too wide; in 15 alloys, mostly of tetrahedral semiconductors, its bowing was 0.2 eV off on average."}, "notes": ["The distances are means over each shared site's 6 nearest atoms.", "The formation energy is relative to fcc Pb, hcp Cd and orthorhombic S₈.", "Our list of phases has no other structure of this formula, so none was compared."], "structure": {"cell": {"a": 5.879}, "sites": [[{"Pb": 0.867, "Cd": 0.133}, "4a", 0, 0, 0], ["S", "4b", 0.5, 0.5, 0.5]], "relaxed_in": "r²SCAN+rVV10", "starting_structure": "one between the relaxed PbS and CdS, both begun in the structure of PbS, which is a measured one from the Crystallography Open Database"}, "values": {"band_gap_eV": 1.21, "band_gap_with_spin_orbit_eV": 0.78, "gap_type": "direct", "valence_top_at": "L", "conduction_bottom_at": "L", "bowing_at_this_x_eV": 0.67, "end_members_gaps_in_this_structure_eV": {"PbS": 0.8, "CdS": 1.24}, "mixing_energy_meV_per_atom": 12.2, "interaction_parameter_eV_per_shared_site": 0.211, "formation_energy_eV_per_atom": -0.669, "density_g_per_cm3": 7.41, "volume_Å3_per_atom": 25.4, "volume_above_vegards_law_percent": 0.3, "mean_nearest_neighbour_distances_Å": {"Pb–S": 2.96, "Cd–S": 2.79}}, "ground_state": {"method": "r²SCAN+rVV10", "program": "dft", "energy_above_hull_meV_per_atom": 17}, "notes_on_the_results": {"notes": ["The gap with spin–orbit coupling is HSE06's, less the 0.43 eV that the coupling takes from r²SCAN+rVV10's gap in this cell.", "The bowing is of the gap at L, which is 0.80 eV in PbS and 4.41 in CdS.", "Among measured and predicted phases the hull is of PbS (Fm-3m) and CdS (P6_3mc), and lies 5 meV per atom below the end members in this structure, from which the mixing energy is taken.", "The structure is the supercell's average, in PbS's symmetry, and the atoms lie up to 0.29 Å from its sites. A learned potential took the relaxation's first steps, and DFT finished it."]}, "run_times": {"this_property": ["r²SCAN+rVV10 single point, 9 runs (2 atoms): from 1 s (1,024 k-points) to 12 s (6×6×6 k-mesh, spin-polarised) on 4 vCPUs, summing to 43 s.", "r²SCAN+rVV10 relaxation, 5 runs (2 atoms): from 3 s (6×6×6 k-mesh, 2 steps) to 15 s (9×9×9 k-mesh, 4 steps) on 4 vCPUs (Intel Xeon), summing to 40 s.", "r²SCAN+rVV10 relaxation (90 atoms, 2×2×2 k-mesh, 7 steps): 14 min on 16 vCPUs (AMD EPYC).", "r²SCAN+rVV10 single point with band energies, 8 runs (2 atoms): from 1 s (8×8×8 k-mesh, bands at 7 k-points) to 4 s (45 k-points, bands at 4 k-points) on 4 vCPUs, summing to 19 s.", "r²SCAN+rVV10 single point with band energies (90 atoms, 1 k-point, bands at 4 k-points): 6.9 min on 16 vCPUs (Intel Xeon).", "r²SCAN+rVV10+SOC single point with band energies, 4 runs (2 atoms): from 8 s (6×6×6 k-mesh, bands at 7 k-points) to 18 s (6×6×6 k-mesh, with a search for the band edges over many further k-points) on 4 vCPUs, summing to 50 s.", "r²SCAN+rVV10+SOC single point with band energies (90 atoms, 1 k-point, bands at 1 k-point): 43 min on 16 vCPUs (AMD EPYC).", "The learned potential PET-MAD, first guess at the structure, which DFT may not use (2 atoms): 7 s on 4 vCPUs (AMD EPYC).", "The learned potential PET-MAD, relaxations of the shaken end members, with the choice of their supercell (90 atoms): 30 s on 4 vCPUs (Intel Xeon).", "HSE06 single point with band energies, 4 runs (2 atoms, bands at 4 k-points): from 8 s (45 k-points) to 46 s (7×7×7 k-mesh) on 16 vCPUs, summing to 74 s.", "icet and the learned potential PET-MAD, search for a special quasirandom structure, and its relaxation to start DFT from (90 atoms): 43 s on 4 vCPUs (Intel Xeon).", "HSE06 single point with unfolded bands (90 atoms, 1 k-point, bands at 1 k-point): 9.6 min on 32 vCPUs (AMD EPYC).", "Together these used 23 vCPU-hours.", "Of these, the runs added for a random alloy's supercell (methods run: r²SCAN+rVV10, a learned potential, HSE06, r²SCAN+rVV10+SOC) used 23 vCPU-hours.", "A calculation may also rest on runs that weren't added for it.", "Its runs, timed or not, include those on its pure end members."]}}